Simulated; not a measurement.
{"formula": "MnSnVF6", "space_group": "P-31c", "property": "electric field gradients and quadrupole couplings", "method": {"name": "r²SCAN+U (U = 1.7 eV on Mn and 1 eV on V)", "program": "dft", "known_error": "In our tests on 74 crystals, none a known magnet or with a U, 83 quadrupole couplings lay typically 10% from the measured ones, but small ones can be far off, and in four salts with nearly degenerate d orbitals Fe's Mössbauer splittings were mostly 1.6 to 3 times too large."}, "notes": ["The gradients are for atoms at rest. Vzz is the tensor's principal value of largest size. A coupling is the size of eQVzz/h, for the isotope's tabulated quadrupole moment Q (Stone, IAEA, INDC(NDS)-0833, 2021).", "Spin–orbit coupling is left out, which can move the gradients at and beside Sn. In our tests it moved some heavy elements' by next to nothing, and Bi's in Bi₂Se₃ by over half.", "The gradients are those of the magnetic state, whose order, uneven filling of the orbitals or slight distortion can give a site a gradient or an asymmetry that the structure's symmetry forbids. Where it makes a site's atoms differ, the largest is given. An NQR line leaves out the hyperfine field of that order, which would split it.", "The remaining notes are on the crystal's structure and ground state.", "In our tests on five chlorides and bromides, the gap in r²SCAN with a U was up to 1.5 eV too narrow. We have tested no fluoride, whose gap may be several eV too narrow.", "r²SCAN+U can choose the wrong magnetic order, or give one to a crystal that really has none."], "caution": "The crystal's structure or ground state is in some doubt; see the notes after the results.", "structure": {"cell": {"a": 5.51, "c": 10.173}, "sites": [["Mn", "2c", "1/3", "2/3", 0.25], ["Sn", "2b", 0, 0, 0], ["V", "2d", "2/3", "1/3", 0.25], ["F", "12i", 0.0049, 0.3569, 0.6395]], "relaxed_in": "r²SCAN+U (U = 1.7 eV on Mn and 1 eV on V)", "starting_structure": "a calculated one from the Alexandria database"}, "values": {"sites": {"Mn": {"Vzz_1e21_V_per_m2": 1.59, "asymmetry": 0.0, "isotope": "55Mn", "quadrupole_coupling_size_MHz": 12.7, "highest_NQR_line_MHz": 3.8}, "Sn": {"Vzz_1e21_V_per_m2": -1.11, "asymmetry": 0.0}, "V": {"Vzz_1e21_V_per_m2": 0.44, "asymmetry": 0.0, "Vzz_axis": "along c", "isotope": "51V", "quadrupole_coupling_size_MHz": 0.559, "highest_NQR_line_MHz": 0.12}, "F": {"Vzz_1e21_V_per_m2": -5.44, "asymmetry": 0.36}}}, "ground_state": {"method": "r²SCAN+U", "program": "dft", "energy_above_hull_meV_per_atom": 83, "magnetic_order": "ferrimagnetic", "kind_of_order_is_decided_in_this_method": false}, "notes_on_the_results": {"notes": ["By Löwdin's projections, V's d orbitals hold 3.49 electrons, and dxy + dx²−y² − (dxz + dyz)/2 − dz² is −0.04, with z along the axis of Vzz. These counts move charge from anions to cations, so they compare only between sites with like neighbours, and to about 0.03 electron. A positive imbalance makes Vzz more positive, but uneven p orbitals, which aren't counted, often outweigh it.", "The remaining notes are on the crystal's structure and ground state.", "The magnetic order is undecided, since the lowest states are too close to rank with confidence.", "The gap depends on the order: in r²SCAN+U and on the same k-points, another state, with opposed spins and no net moment, has a gap that is 0.11 eV wider."]}, "run_times": {"this_property": ["r²SCAN+U single point with electric field gradients (18 atoms, 196 k-points, spin-polarised): 18 s on 16 vCPUs (AMD EPYC).", "r²SCAN+U single point (18 atoms, 196 k-points, spin-polarised): 23 s on 16 vCPUs (AMD EPYC).", "Together these used 11 vCPU-minutes."]}}